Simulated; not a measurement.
{"film": "amorphous La₂Hf₂O₇", "guest": "Pt", "method": "Plane-wave PAW DFT in our DFT code, at Γ, in fixed periodic cells with one added atom of the guest. Many starts were proposed by a learned potential, and r²SCAN found every structure here, with a cutoff of 330 eV, coarse grids and a held total spin. Energies are single points at those structures, with a free spin and the program's search for lower electronic states, in r²SCAN, r²SCAN+rVV10 and PBEsol at 570 eV, and in HSE06 and DD-PBE0 at 510 eV. (The cutoffs are smooth, and the program's warnings quote their upper ends, 10% higher.) Another method may prefer another site, spin or path than r²SCAN's. DD-PBE0 is PBE0 with 1/ε∞ of exact exchange, here 0.24. A full shell with a wide gap was tested for a magnetic state only in r²SCAN. There is no spin–orbit coupling, and no thermal or zero-point term. A cell's highest filled and lowest empty Kohn–Sham levels are given where they lie at the guest, shifted for its images, which can put them outside the gap.", "cells": "The film is modelled by 6 periodic cells, with no surface, which were chosen from 8 for a low energy and a wide gap. First the learned potential PET-MAD-S 1.6 quenched them from the melt at a median rate of about 80 K/ps, with springs to keep hot anions from pairing. r²SCAN, in an earlier build of our DFT code, then aged each by keeping whichever of over 100 local disturbances lowered it, and r²SCAN+rVV10 relaxed it to zero stress. This record uses 2 of them.", "check_against_measurements": "We found no measured energy of solution or charge level to check these against. Ten ions' bonds in silica, two silicate glasses and As₂Se₃ were a mean of 3.7% from those in X-ray absorption, and mostly too long, which missed our mark of 3%. The measured ions have compensating charges nearby, which these lack, and six are in a glass of another composition.", "known_errors": "Cells scatter by a median 0.14 eV, and in 10 trials another seed's first search moved the stablest energy by a mean of 0.15 eV (each about 6% of a typical one), and at worst by 0.65 eV. In cells four times as large, 9 energies at charge +1 moved by a mean of 0.02 eV (about 1%), 16 at +2 by 0.10 eV (2%), and 10 at higher charges by 0.25 eV (5%), and at worst by 0.53 eV. About a tenth of charged sites have a potential that is centred away from the guest, and can be further off. VASP's r²SCAN, at the same structures, differed from 21 energies of solution by a mean of 0.04 eV (1.5%). A search twice as hard found a site over 0.1 eV lower for 16 of 81 charges, and ended that much higher for 3. Real films have rarer and deeper sites, and other defects, than a few small cells do, and their density may differ.", "film_alone": {"atoms_in_a_cell": {"Hf": 20, "La": 20, "O": 70}, "density_g_per_cm3": 7.73, "r²SCAN_permittivity_at_Γ_as_a_median_of_three_cells": {"static": 21.91, "optical": 4.13}, "gap_at_Γ_eV": {"r²SCAN": 4.1, "r²SCAN+rVV10": 4.03, "PBEsol": 3.6, "HSE06": 5.19, "DD-PBE0": 5.84}}, "definitions": "An energy of solution is that of moving one atom from its own crystal (fcc Pt, relaxed in each semilocal method on a dense mesh), or from the vacuum, to the lowest site found in a cell. Any electrons go to or from the middle of that method's gap. A real contact sets another Fermi level, and each eV higher adds the charge × 1 eV, so a negative energy needn't mean that the metal dissolves. A charge is the whole cell's, and needn't be the guest's oxidation state. Its images are corrected by Kumagai and Oba's scheme. Charges from −1 to +4 were tried. A learned potential relaxed over 100 starts in a cell, in its voids and its bonds, and at each charge r²SCAN relaxed the lowest few and some others. In cell 1 r²SCAN also started from low sites found there for Ni, Ir and Mo. In cell 2 r²SCAN also started from low sites found there for Ru and Mo. The guest replaces no atom, so a slow reaction with the film could end lower. A charge has values only if r²SCAN leaves no loose electron, hole or spin in the film in at least half of the cells, though the film's own bonds may take up or give a pair of electrons. A level under 0 or over the gap lies in a band. Two of the film's atoms count as bonded up to 0.33 Å over their covalent radii's sum, unless both are Si, Ge, B or P and they share two or more N, O or C neighbours. A bond is listed as broken or made only if their distance also changes by over 0.5 Å, and a metal's contacts with metals, Si or Ge aren't listed.", "stablest_charge_at_mid-gap": {"r²SCAN": "0", "r²SCAN+rVV10": "0", "PBEsol": "0", "HSE06": "0", "DD-PBE0": "0"}, "its_mean_energy_of_solution_eV": {"from_its_crystal": {"r²SCAN": 1.43, "r²SCAN+rVV10": 1.31, "PBEsol": 1.42}, "from_the_free_atom": {"r²SCAN": -4.23, "r²SCAN+rVV10": -4.8, "PBEsol": -4.99, "HSE06": -3.42, "DD-PBE0": -3.43}}, "references'_moments_μB": {"the_free_atom": 2.0}, "mean_charge_levels_over_the_valence_edge_eV": {"r²SCAN": {"+4/+3": 0.17, "+3/+2": 0.39, "+2/0": 1.6, "0/−1": 3.53}, "r²SCAN+rVV10": {"+4/+3": 0.17, "+3/+2": 0.4, "+2/0": 1.59, "0/−1": 3.53}, "PBEsol": {"+4/+2": 0.18, "+2/0": 1.37, "0/−1": 3.44}, "HSE06": {"+4/+3": 0.96, "+3/+2": 0.96, "+2/0": 2.38, "0/−1": 4.37}, "DD-PBE0": {"+4/+3": 1.26, "+3/+2": 1.3, "+2/0": 2.71, "0/−1": 4.71}}, "methods_agree_on": {"the_stablest_charge": true, "the_sign_from_its_crystal": true, "the_sign_from_the_free_atom": true}, "by_charge": {"−1": {"mean_from_its_crystal_eV": {"r²SCAN": 2.92, "r²SCAN+rVV10": 2.83, "PBEsol": 3.06}, "mean_from_the_free_atom_eV": {"r²SCAN": -2.75, "r²SCAN+rVV10": -3.28, "PBEsol": -3.35, "HSE06": -1.64, "DD-PBE0": -1.65}, "r²SCAN_lowest_sites": {"cell 1": {"from_its_crystal_eV": 2.8, "charge_correction_in_that_eV": 0.12, "film's_bonds_changed": {"broken": {"Hf–O": 1, "La–O": 7}, "made": {"Hf–O": 1, "La–O": 7}}, "neighbours_Å": "O 2.20, Hf 2.89, La 2.94", "guest's_Bader_charge_e": -0.7, "cell's_moment_μB": 1.0, "guest's_Hirshfeld_moment_μB": 0.52, "highest_filled_level": {"over_the_film's_valence_edge_eV": 1.31, "share_on_the_guest": 0.44}, "lowest_empty_level": {"over_the_film's_valence_edge_eV": 2.64, "share_on_the_guest": 0.51}, "atoms_within_3.6_Å_of_the_guest_xyz": "O -2.06 -0.16 -0.74; Hf 2.57 1.33 0.05; La 0.40 -1.27 -2.62; O 2.92 -0.66 0.33; La -2.53 -0.57 1.72; O 0.27 -2.34 2.23; O 1.51 2.77 0.88; O -1.93 1.56 2.47; O -1.49 -2.60 -1.93; La 2.13 -1.15 2.63; O 2.45 1.79 -1.92"}, "cell 2": {"from_its_crystal_eV": 3.03, "charge_correction_in_that_eV": 0.11, "film's_bonds_changed": {"broken": {"Hf–O": 1, "La–O": 3}, "made": {"La–O": 3}}, "neighbours_Å": "O 2.17, O 2.50, Hf 2.67, Hf 2.71, La 2.91, La 3.64", "guest's_Bader_charge_e": -0.67, "cell's_moment_μB": 1.0, "guest's_Hirshfeld_moment_μB": 0.49, "highest_filled_level": {"over_the_film's_valence_edge_eV": 1.01, "share_on_the_guest": 0.38}, "lowest_empty_level": {"over_the_film's_valence_edge_eV": 2.36, "share_on_the_guest": 0.48}, "atoms_within_3.6_Å_of_the_guest_xyz": "O -1.65 1.03 -0.97; O -0.90 1.74 1.55; Hf 1.83 -0.82 -1.76; Hf 1.12 1.35 2.07; O 0.01 -1.85 -2.19; La -1.68 -2.37 0.06; Hf -2.85 1.09 0.74; La -0.20 3.12 -0.55; O 0.00 -2.84 1.69; O 1.69 2.73 0.79; O 2.70 1.04 -1.64; O 2.99 -1.51 -0.19; O 1.03 -0.34 3.22; O 3.01 0.55 1.66"}}}, "0": {"mean_from_its_crystal_eV": {"r²SCAN": 1.43, "r²SCAN+rVV10": 1.31, "PBEsol": 1.42}, "mean_from_the_free_atom_eV": {"r²SCAN": -4.23, "r²SCAN+rVV10": -4.8, "PBEsol": -4.99, "HSE06": -3.42, "DD-PBE0": -3.43}, "r²SCAN_lowest_sites": {"cell 1": {"from_its_crystal_eV": 1.35, "film's_bonds_changed": {"broken": {"La–O": 5}, "made": {"Hf–O": 1, "La–O": 4}}, "neighbours_Å": "O 1.99, O 2.05, La 3.12", "guest's_Bader_charge_e": -0.22, "cell's_moment_μB": 0, "highest_filled_level": {"over_the_film's_valence_edge_eV": 0.81, "share_on_the_guest": 0.6}, "atoms_within_3.6_Å_of_the_guest_xyz": "O 1.38 1.24 0.72; O -1.64 -1.04 -0.63; O -1.66 2.40 -0.44; Hf -2.60 0.69 -1.39; Hf 3.04 0.23 0.10; La -1.96 -1.40 1.93; La 0.74 -2.02 -2.27; O -1.45 0.73 2.74; Hf -2.18 2.22 1.58; La 0.81 3.48 -0.16"}, "cell 2": {"from_its_crystal_eV": 1.52, "film's_bonds_changed": {"broken": {"Hf–O": 2, "La–O": 1}, "made": {"Hf–O": 3, "La–O": 2}}, "neighbours_Å": "O 2.02, O 2.05, Hf 2.87, La 2.98", "guest's_Bader_charge_e": -0.2, "cell's_moment_μB": 0, "highest_filled_level": {"over_the_film's_valence_edge_eV": 0.63, "share_on_the_guest": 0.51}, "atoms_within_3.6_Å_of_the_guest_xyz": "O -1.12 1.58 0.58; O 1.25 -1.54 -0.54; Hf 1.43 -0.58 -2.31; O 0.82 -0.08 2.70; Hf 1.65 1.54 1.78; La -1.79 -2.30 -0.61; O -2.09 1.14 -2.04; O 3.02 0.31 0.88; La -0.17 2.92 -1.25; O 1.60 2.77 0.26; Hf -3.02 1.09 -0.19; La 1.93 -1.98 1.68; O -0.43 -2.97 1.20; O -0.30 -1.72 -2.82; O 2.19 1.33 -2.18"}}}, "+1": {"mean_from_its_crystal_eV": {"r²SCAN": 2.38, "r²SCAN+rVV10": 2.23, "PBEsol": 2.53}, "mean_from_the_free_atom_eV": {"r²SCAN": -3.28, "r²SCAN+rVV10": -3.88, "PBEsol": -3.88, "HSE06": -2.65, "DD-PBE0": -2.68}, "r²SCAN_lowest_sites": {"cell 1": {"from_its_crystal_eV": 2.41, "charge_correction_in_that_eV": 0.04, "film's_bonds_changed": "none", "neighbours_Å": "O 2.00, O 2.16, O 2.22, La 3.05", "guest's_Bader_charge_e": 0.31, "cell's_moment_μB": 1.0, "guest's_Hirshfeld_moment_μB": 0.64, "highest_filled_level": {"over_the_film's_valence_edge_eV": 0.94, "share_on_the_guest": 0.49}, "lowest_empty_level": {"over_the_film's_valence_edge_eV": 2.37, "share_on_the_guest": 0.59}, "atoms_within_3.6_Å_of_the_guest_xyz": "O 0.42 1.65 1.06; O 0.16 -1.70 -1.31; O -2.03 -0.89 -0.12; O 2.40 0.40 -1.25; Hf 2.13 -1.68 -0.75; La -1.59 -0.31 -2.58; O 2.79 -0.80 1.05; La -0.84 -2.80 1.08; La -1.68 2.72 0.94; O 0.15 1.32 -3.17; O -2.31 1.99 -1.75; La 2.09 2.80 -0.48; O 0.53 -2.08 2.85; La 1.93 1.14 2.81"}, "cell 2": {"from_its_crystal_eV": 2.36, "charge_correction_in_that_eV": -0.01, "film's_bonds_changed": {"broken": {"Hf–O": 2, "La–O": 17}, "made": {"Hf–O": 1, "La–O": 17}}, "neighbours_Å": "O 2.00, O 2.15, O 2.23, La 3.28", "guest's_Bader_charge_e": 0.27, "cell's_moment_μB": 1.0, "guest's_Hirshfeld_moment_μB": 0.6, "highest_filled_level": {"over_the_film's_valence_edge_eV": 0.88, "share_on_the_guest": 0.47}, "lowest_empty_level": {"over_the_film's_valence_edge_eV": 2.27, "share_on_the_guest": 0.55}, "atoms_within_3.6_Å_of_the_guest_xyz": "O -1.62 -1.16 0.20; O 1.36 1.23 -1.11; O 0.99 0.44 1.95; Hf -0.59 1.98 -1.97; O -1.04 0.10 -2.74; O -2.20 2.09 -0.62; O 2.99 -1.01 -0.06; Hf 2.62 -0.23 -1.89; La -0.78 2.95 1.21; Hf 1.24 -1.40 2.80; Hf -2.46 -0.93 2.10; La -0.75 -2.37 -2.28; O 1.67 -2.13 -2.09; O -0.73 -1.97 2.81"}}}, "+2": {"mean_from_its_crystal_eV": {"r²SCAN": 2.33, "r²SCAN+rVV10": 2.16, "PBEsol": 2.27}, "mean_from_the_free_atom_eV": {"r²SCAN": -3.34, "r²SCAN+rVV10": -3.95, "PBEsol": -4.14, "HSE06": -3.0, "DD-PBE0": -3.02}, "r²SCAN_lowest_sites": {"cell 1": {"from_its_crystal_eV": 2.3, "charge_correction_in_that_eV": 0.23, "film's_bonds_changed": "none", "neighbours_Å": "O 2.01, O 2.04, O 2.06, O 2.07, La 3.01", "guest's_Bader_charge_e": 0.75, "cell's_moment_μB": 0, "highest_filled_level": {"over_the_film's_valence_edge_eV": 0.1, "share_on_the_guest": 0.47}, "lowest_empty_level": {"over_the_film's_valence_edge_eV": 3.07, "share_on_the_guest": 0.46}, "atoms_within_3.6_Å_of_the_guest_xyz": "O 0.24 1.57 1.25; O -1.94 -0.46 0.44; O -0.04 -1.74 -1.09; O 1.85 0.35 -0.86; Hf 1.98 -1.82 -0.49; La -1.80 -0.31 -2.39; O 2.65 -0.88 1.28; O -0.06 1.29 -2.98; La -1.03 -2.78 1.39; La -1.86 2.66 1.17; La 1.92 2.86 -0.17; O -2.47 1.97 -1.49"}, "cell 2": {"from_its_crystal_eV": 2.36, "charge_correction_in_that_eV": 0.18, "film's_bonds_changed": {"broken": {"Hf–O": 1, "La–O": 5}, "made": {"Hf–O": 1, "La–O": 6}}, "neighbours_Å": "O 1.99, O 2.05, O 2.08, O 2.08", "guest's_Bader_charge_e": 0.76, "cell's_moment_μB": 0, "highest_filled_level": {"over_the_film's_valence_edge_eV": 0.11, "share_on_the_guest": 0.52}, "lowest_empty_level": {"over_the_film's_valence_edge_eV": 3.31, "share_on_the_guest": 0.42}, "atoms_within_3.6_Å_of_the_guest_xyz": "O 0.74 -1.09 1.49; O 0.46 1.61 1.18; O -0.30 -1.81 -0.97; O -0.60 1.40 -1.42; La 0.33 -0.51 -2.88; La -1.48 -0.61 2.57; La 1.77 2.37 -0.91; Hf 1.94 0.36 2.44; O 3.00 0.83 0.74; O -2.69 1.10 1.39; O -2.38 -2.13 0.77; O 2.49 0.41 -2.13; La -1.70 2.93 0.48"}}}, "+3": {"mean_from_its_crystal_eV": {"r²SCAN": 3.99, "r²SCAN+rVV10": 3.77, "PBEsol": 3.95}, "mean_from_the_free_atom_eV": {"r²SCAN": -1.68, "r²SCAN+rVV10": -2.34, "PBEsol": -2.47, "HSE06": -1.36, "DD-PBE0": -1.4}, "r²SCAN_lowest_sites": {"cell 1": {"from_its_crystal_eV": 3.86, "charge_correction_in_that_eV": 0.37, "film's_bonds_changed": {"broken": {"Hf–O": 1, "La–O": 3}, "made": {"La–O": 4}}, "neighbours_Å": "O 1.90, O 1.97, O 2.02, O 2.19, La 3.02", "guest's_Bader_charge_e": 1.04, "cell's_moment_μB": 1.0, "guest's_Hirshfeld_moment_μB": 0.44, "highest_filled_level": {"over_the_film's_valence_edge_eV": 0.3, "share_on_the_guest": 0.42}, "lowest_empty_level": {"over_the_film's_valence_edge_eV": 0.88, "share_on_the_guest": 0.42}, "atoms_within_3.6_Å_of_the_guest_xyz": "O 1.84 0.47 0.14; O -1.90 -0.44 0.29; O 0.39 -1.26 1.54; O -0.21 1.46 -1.62; O -0.47 -2.55 -1.55; La -0.77 2.78 0.91; Hf 2.40 -0.62 2.06; La 1.00 -3.33 -0.03; La -2.56 -1.74 -1.79"}, "cell 2": {"from_its_crystal_eV": 4.11, "charge_correction_in_that_eV": 0.48, "film's_bonds_changed": {"broken": {"Hf–O": 1, "La–O": 10}, "made": {"Hf–O": 3, "La–O": 7}}, "neighbours_Å": "O 2.05, O 2.05, O 2.06, O 2.08, O 2.34", "guest's_Bader_charge_e": 1.13, "cell's_moment_μB": 1.0, "guest's_Hirshfeld_moment_μB": 0.55, "highest_filled_level": {"over_the_film's_valence_edge_eV": -0.41, "share_on_the_guest": 0.4}, "lowest_empty_level": {"over_the_film's_valence_edge_eV": 0.96, "share_on_the_guest": 0.52}, "atoms_within_3.6_Å_of_the_guest_xyz": "O -0.50 -1.62 1.15; O 0.88 -1.54 -1.03; O -0.76 1.28 1.43; O 0.83 1.72 -0.84; O -1.88 -0.34 -1.36; La 0.44 -0.14 3.06; La 2.11 0.02 -2.30; La -3.01 0.48 0.77; Hf 0.36 -3.19 0.13; O 2.55 -0.61 2.00; O -2.40 2.25 -1.01"}}}, "+4": {"mean_from_its_crystal_eV": {"r²SCAN": 5.86, "r²SCAN+rVV10": 5.62, "PBEsol": 5.5}, "mean_from_the_free_atom_eV": {"r²SCAN": 0.2, "r²SCAN+rVV10": -0.49, "PBEsol": -0.92, "HSE06": 0.27, "DD-PBE0": 0.26}, "r²SCAN_lowest_sites": {"cell 1": {"from_its_crystal_eV": 5.65, "charge_correction_in_that_eV": 0.97, "film's_bonds_changed": {"broken": {"Hf–O": 1, "La–O": 3}}, "neighbours_Å": "O 2.00, O 2.01, O 2.01, O 2.04, O 2.05, O 2.09", "guest's_Bader_charge_e": 1.47, "cell's_moment_μB": 0, "highest_filled_level": {"over_the_film's_valence_edge_eV": -0.49, "share_on_the_guest": 0.31}, "lowest_empty_level": {"over_the_film's_valence_edge_eV": 2.37, "share_on_the_guest": 0.44}, "atoms_within_3.6_Å_of_the_guest_xyz": "O -0.85 1.69 -0.67; O -1.41 0.04 1.44; O -1.57 -0.82 -0.96; O 1.33 -0.06 -1.54; O 0.68 -1.80 0.73; O 1.46 1.16 0.95; Hf 2.12 -0.73 1.89; Hf -2.78 0.94 -0.19; La -0.39 -0.33 -3.07; Hf 2.85 1.12 -0.85; La -0.25 2.71 1.86; La -1.85 -2.74 0.52; O 3.34 -0.62 0.21"}, "cell 2": {"from_its_crystal_eV": 6.07, "charge_correction_in_that_eV": 0.9, "film's_bonds_changed": {"broken": {"Hf–O": 2, "La–O": 10}, "made": {"Hf–O": 1, "La–O": 7}}, "neighbours_Å": "O 2.02, O 2.02, O 2.03, O 2.05, O 2.07, O 2.17", "guest's_Bader_charge_e": 1.52, "cell's_moment_μB": 0, "highest_filled_level": {"over_the_film's_valence_edge_eV": -0.65, "share_on_the_guest": 0.22}, "lowest_empty_level": {"over_the_film's_valence_edge_eV": 1.97, "share_on_the_guest": 0.43}, "atoms_within_3.6_Å_of_the_guest_xyz": "O 0.72 -1.16 1.49; O -1.81 0.38 0.83; O 0.56 1.54 1.19; O -0.59 1.36 -1.42; O -0.48 -1.80 -0.91; O 1.76 -0.07 -1.26; La -0.02 -0.75 -2.94; La 1.86 2.35 -0.87; O 3.02 0.64 0.97; La -1.44 -0.98 2.74; Hf 1.97 0.15 2.60; La -1.67 2.84 0.55; O -2.33 -2.51 0.92"}}}}, "doubts": ["Some of these results are doubtful; see the notes after them."], "notes_on_the_results": {"doubts": ["At charge +2 in cell 2, the film ends 0.08 eV lower in r²SCAN once the guest is taken out again, and that gain isn't counted.", "At charge +3 in cell 2, the film ends 0.08 eV lower in r²SCAN once the guest is taken out again, and that gain isn't counted.", "At charge +4 in cell 2, the film ends 0.08 eV lower in r²SCAN once the guest is taken out again, and that gain isn't counted."]}, "run_times": ["the guest's starting places, by geometry alone, 2 runs: 5 to 6 s each on 4 vCPUs (AMD EPYC 9755).", "relaxations with a learned potential, and not DFT, 24 runs (111 atoms): 5 to 14 s each on one shared H100.", "relaxations at each charge, in r²SCAN at the searches' cutoff, in our DFT code, 2 runs (111 atoms): 328 to 330 s each on one H100.", "relaxations at each charge, in r²SCAN at the searches' cutoff, in our DFT code, 13 runs (111 atoms): 829 to 3,166 s each on 4 vCPUs (AMD EPYC 9755, AMD EPYC 9845).", "relaxations of the film with the guest taken out, in r²SCAN at the searches' cutoff, in our DFT code, 5 runs (110 atoms): 427 to 1,713 s each on 4 vCPUs (AMD EPYC 9755).", "single points in r²SCAN, with the search for lower states, in our DFT code, 5 runs (110 atoms): 145 to 835 s each on 8 vCPUs (AMD EPYC 9755).", "single points in r²SCAN, then r²SCAN+rVV10, then PBEsol, with the search for lower states, in our DFT code, 14 runs (110 to 111 atoms): 351 to 876 s each on 8 vCPUs (AMD EPYC 9755, Intel Xeon).", "single points in HSE06, then DD-PBE0, with the search for lower states, in our DFT code, 14 runs (110 to 111 atoms): 18 to 77 s each on one H100.", "the free atom in r²SCAN, in our DFT code (1 atoms): 597 s on 8 vCPUs (Intel Xeon).", "the free atom in r²SCAN+rVV10, in our DFT code (1 atoms): 1,055 s on 8 vCPUs (Intel Xeon).", "the free atom in PBEsol, in our DFT code (1 atoms): 42 s on 8 vCPUs (AMD EPYC).", "the free atom in HSE06, in our DFT code (1 atoms): 280 s on 8 vCPUs (Intel Xeon).", "the free atom in DD-PBE0, in our DFT code (1 atoms): 108 s on 8 vCPUs (AMD EPYC).", "the guest's own crystal, relaxed in r²SCAN, in our DFT code (1 atoms): 18 s on 8 vCPUs (Intel Xeon).", "the guest's own crystal, relaxed in r²SCAN+rVV10, in our DFT code (1 atoms): 19 s on 8 vCPUs (Intel Xeon).", "the guest's own crystal, relaxed in PBEsol, in our DFT code (1 atoms): 13 s on 8 vCPUs (Intel Xeon)."]}